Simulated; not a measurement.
{"film": "amorphous Zr₂Al₂O₇", "guest": "Os", "charge": "+2", "method": "Plane-wave PAW DFT in our DFT code, at Γ, in fixed periodic cells with one added atom of the guest. Many starts were proposed by a learned potential, and r²SCAN found every structure here, with a cutoff of 330 eV, coarse grids and a held total spin. Energies are single points at those structures, with a free spin and the program's search for lower electronic states, in r²SCAN, r²SCAN+rVV10 and PBEsol at 570 eV, and in HSE06 and DD-PBE0 at 510 eV. (The cutoffs are smooth, and the program's warnings quote their upper ends, 10% higher.) Another method may prefer another site, spin or path than r²SCAN's. DD-PBE0 is PBE0 with 1/ε∞ of exact exchange, here 0.26. A full shell with a wide gap was tested for a magnetic state only in r²SCAN. There is no spin–orbit coupling, and no thermal or zero-point term. A cell's highest filled and lowest empty Kohn–Sham levels are given where they lie at the guest, shifted for its images, which can put them outside the gap.", "cells": "The film is modelled by 6 periodic cells, with no surface, which were chosen from 8 for a low energy and a wide gap. First the learned potential PET-MAD-S 1.6 quenched them from the melt at a median rate of about 60 K/ps, with springs to keep hot anions from pairing. r²SCAN, in an earlier build of our DFT code, then aged each by keeping whichever of over 100 local disturbances lowered it, and r²SCAN+rVV10 relaxed it to zero stress. This record uses 2 of them.", "check_against_measurements": "This film and charge haven't been checked. In the method's main check, which it missed, singly charged ions' barriers in SiO₂ and As₂Se₃ were about a quarter too low. Six looser comparisons were from 56% too low to 31% too high, and four disputed or doubtful measurements were missed by factors of 2 to 9.", "known_errors": "Cells' barriers scatter by a median 21% of their mean. A missed chain leaves a barrier too high, and a missed site too low. Searched twice as hard from another seed, 11 barriers under 2.8 eV moved by a mean of 7% (37% at worst). Higher ones are usually too high: 11 moved by a mean of 12% (39% at worst), mostly downwards. The RPA, at r²SCAN's structures, differed from 113 full shells' barriers by a mean of 4%, and VASP's r²SCAN from 14 barriers by 1%. In cells four times as large, 9 barriers at charge +1 moved by a mean of 1.4%, and 3 other saddles weren't found again. Real films have rarer and deeper traps, and other defects, than a few small cells do.", "film_alone": {"atoms_in_a_cell": {"Al": 20, "O": 70, "Zr": 20}, "density_g_per_cm3": 4.74, "r²SCAN_permittivity_at_Γ_as_a_median_of_three_cells": {"static": 15.85, "optical": 3.91}, "gap_at_Γ_eV": {"r²SCAN": 4.27, "r²SCAN+rVV10": 4.26, "PBEsol": 3.74, "HSE06": 5.4, "DD-PBE0": 6.26}}, "definitions": "A cell's barrier is the highest top on the lowest chain of hops found that takes the guest from its lowest site to a site at least 10 Å away, and counts from the lowest site. The search, in r²SCAN, pulled the guest from the low sites in many directions, ran elastic bands between some of them, converged the saddles that mattered, and relaxed to both sides of each. The other methods were run only at the first site and r²SCAN's one or two highest tops, so they can miss their own highest. It's that atom's own barrier, with no field and no other defect. The charge is the whole cell's, and the barrier has no correction for its images. The film's strain energy is that of its atoms as they stand, with the guest taken away, over the untouched film. Its lasting change compares the last site with the first, each emptied and relaxed. Two of the film's atoms count as bonded up to 0.33 Å over their covalent radii's sum, unless both are Si, Ge, B or P and they share two or more N, O or C neighbours. A bond is listed as broken or made only if their distance also changes by over 0.5 Å, and a metal's contacts with metals, Si or Ge aren't listed.", "this_charge's_mean_energy_over_the_stablest_at_mid-gap_eV": {"r²SCAN": 0.0, "HSE06": 0.0}, "mean_barrier_eV": {"r²SCAN": 3.66, "r²SCAN+rVV10": 3.71, "PBEsol": 3.55, "HSE06": 3.55, "DD-PBE0": 3.57}, "methods_spread_percent_of_r²SCAN's": 4, "methods_agree_on_the_cells'_order": true, "rates": {"about": "log₁₀ of the rate a second of such a move, from each method's mean barrier, with an assumed prefactor of 10¹³ a second, no field, and the film and the charge unchanged. An error of 0.2 eV is 1.5 powers of ten at 400 °C.", "100 °C": {"r²SCAN": -36.4, "r²SCAN+rVV10": -37.1, "PBEsol": -34.9, "HSE06": -34.9, "DD-PBE0": -35.2, "r²SCAN's_slowest_and_fastest_cells": [-41.3, -31.7]}, "400 °C": {"r²SCAN": -14.4, "r²SCAN+rVV10": -14.8, "PBEsol": -13.6, "HSE06": -13.6, "DD-PBE0": -13.7, "r²SCAN's_slowest_and_fastest_cells": [-17.1, -11.8]}}, "by_cell": {"cell 1": {"search": "9 paths that a learned potential proposed, 404 pulls and 30 bands met 244 sites and 49 converged saddles, in 18,321 force calls, of which the last 1,540 gained little or nothing.", "barrier_eV": {"r²SCAN": 3.31, "r²SCAN+rVV10": 3.37, "PBEsol": 3.35, "HSE06": 3.27, "DD-PBE0": 3.28}, "r²SCAN": {"lowest_site": {"film's_bonds_changed": {"broken": {"Zr–O": 2}, "made": {"Al–O": 1, "Zr–O": 3}}, "neighbours_Å": "O 2.03, O 2.07, O 2.09, O 2.11, O 2.11, O 2.20, Zr 2.66", "guest's_Bader_charge_e": 1.09, "cell's_moment_μB": 0, "highest_filled_level": {"over_the_film's_valence_edge_eV": 1.37, "share_on_the_guest": 0.59}, "film's_strain_energy_eV": 2.71, "atoms_within_3.6_Å_of_the_guest_xyz": "O 0.13 0.89 -1.82; O 1.59 -1.24 -0.46; O -1.50 1.44 0.16; O -0.06 -0.30 2.09; O 1.04 1.76 0.53; O -0.66 -1.46 -1.51; Zr 2.26 0.87 -1.11; Al -2.77 -0.08 0.01; Al -1.13 -0.08 -2.79; Zr -1.19 1.63 2.26; Zr -0.28 2.87 -1.09; O -2.53 -0.10 1.86; Zr -1.48 -1.95 2.00; Al 1.34 -0.98 2.89; O -2.85 0.03 -1.83; O -2.76 -1.99 0.25; Zr 1.33 -2.12 -2.37"}, "highest_top": {"distance_from_the_lowest_site_Å": 4.3, "film's_bonds_changed_since_then": {"broken": {"Al–O": 2, "Zr–O": 6}, "made": {"Al–O": 1, "Zr–O": 6}}, "neighbours_Å": "O 1.90, O 2.03, O 2.04, O 2.04, Zr 2.57", "guest's_Bader_charge_e": 1.08, "cell's_moment_μB": 0.0, "guest's_Hirshfeld_moment_μB": 0.04, "highest_filled_level": {"over_the_film's_valence_edge_eV": 1.34, "share_on_the_guest": 0.6}, "lowest_empty_level": {"over_the_film's_valence_edge_eV": 2.63, "share_on_the_guest": 0.46}, "film's_strain_energy_eV": 5.34, "atoms_within_3.6_Å_of_the_guest_xyz": "O 0.22 -1.09 1.53; O -1.29 -0.20 -1.56; O 0.99 0.75 -1.61; O -0.22 1.17 1.66; Zr 1.30 2.19 0.30; Zr -0.61 -2.27 -1.55; Al -0.90 -0.27 2.74; O -0.51 2.80 -0.76; O 1.44 -2.29 -1.26; O -2.95 -0.01 0.70; Zr -0.65 1.84 -2.54; O 3.15 1.03 -0.29; Al 2.80 0.67 -1.98; O -2.14 -2.75 -0.30"}, "hops": [{"top_eV": 1.62, "neighbours_at_the_top_Å": "O 1.93, O 2.02, O 2.04, O 2.04, O 2.41, Zr 2.64", "next_site_eV": 1.07, "neighbours_there_Å": "O 2.00, O 2.03, O 2.15, O 2.16, O 2.17, O 2.19, Zr 2.64", "guest_moves_Å": 1.2, "film's_largest_move_Å": 0.6, "lesser_sites_passed": 1}, {"top_eV": 3.01, "neighbours_at_the_top_Å": "O 1.97, O 2.04, O 2.05, O 2.11, O 2.14, O 2.30, Zr 2.46", "next_site_eV": 1.25, "neighbours_there_Å": "O 2.01, O 2.06, O 2.09, O 2.14, O 2.14, O 2.21, Zr 2.65, Zr 2.77", "guest_moves_Å": 2.6, "film's_largest_move_Å": 0.8, "lesser_sites_passed": 2}, {"top_eV": 3.31, "neighbours_at_the_top_Å": "O 1.90, O 2.03, O 2.04, O 2.04, Zr 2.57", "next_site_eV": 2.13, "neighbours_there_Å": "O 1.85, O 2.12, O 2.16, O 2.17, O 2.19, Zr 2.60, Zr 2.68", "guest_moves_Å": 1.4, "film's_largest_move_Å": 1.3}, {"top_eV": 2.45, "neighbours_at_the_top_Å": "O 1.92, O 2.04, O 2.09, O 2.15, O 2.23, Zr 2.63", "next_site_eV": 1.04, "neighbours_there_Å": "O 2.03, O 2.07, O 2.10, O 2.12, O 2.18, O 2.24, Zr 2.66", "guest_moves_Å": 3.6, "film's_largest_move_Å": 2.7, "lesser_sites_passed": 8}, {"top_eV": 2.6, "top_is": "the highest point of a pull or a band, as no saddle converged", "neighbours_at_the_top_Å": "O 2.08, O 2.08, O 2.08, O 2.10, O 2.21, O 2.31, Zr 2.70", "next_site_eV": 1.25, "neighbours_there_Å": "O 2.02, O 2.10, O 2.11, O 2.16, O 2.16, O 2.19", "guest_moves_Å": 1.6, "film's_largest_move_Å": 0.9, "lesser_sites_passed": 1}, {"top_eV": 3.21, "top_is": "the highest point of a pull or a band, as no saddle converged", "neighbours_at_the_top_Å": "O 1.94, O 1.95, O 2.11, O 2.24, Al 2.41, O 2.45", "next_site_eV": 2.67, "neighbours_there_Å": "O 1.85, O 1.95, O 1.96, O 2.29", "guest_moves_Å": 1.0, "film's_largest_move_Å": 0.9, "lesser_sites_passed": 1}], "film's_bonds_changed_at_the_end": {"broken": {"Al–O": 8, "Zr–O": 10}, "made": {"Al–O": 10, "Zr–O": 9}}, "lasting_change_in_the_film_eV": 0.78}}, "cell 2": {"search": "17 paths that a learned potential proposed, 837 pulls and 42 bands met 565 sites and 98 converged saddles, in 42,751 force calls, of which the last 4,213 gained little or nothing. It had gone on from a lower site that was found after it first ended.", "barrier_eV": {"r²SCAN": 4.02, "r²SCAN+rVV10": 4.06, "PBEsol": 3.76, "HSE06": 3.84, "DD-PBE0": 3.86}, "r²SCAN": {"lowest_site": {"film's_bonds_changed": {"broken": {"Al–O": 9, "Zr–O": 11}, "made": {"Al–O": 14, "Zr–O": 12}}, "neighbours_Å": "O 1.93, O 1.94, O 2.03, O 2.05", "guest's_Bader_charge_e": 1.16, "cell's_moment_μB": 2.0, "guest's_Hirshfeld_moment_μB": 1.52, "highest_filled_level": {"over_the_film's_valence_edge_eV": 1.69, "share_on_the_guest": 0.71}, "lowest_empty_level": {"over_the_film's_valence_edge_eV": 2.87, "share_on_the_guest": 0.56}, "film's_strain_energy_eV": 2.99, "atoms_within_3.6_Å_of_the_guest_xyz": "O 1.01 1.57 -0.50; O -1.05 -1.33 0.94; O 0.46 -0.49 -1.92; O -0.21 1.01 1.77; Zr 1.66 -2.09 -0.99; Al 1.94 0.91 -2.05; Zr -1.25 -0.28 2.83; O 1.83 -2.24 1.15; O -2.53 1.86 -0.83; Al 0.03 2.73 1.77; O 2.97 -0.48 -1.40; Zr -0.54 2.95 -1.53; O -0.76 3.44 0.42"}, "highest_top": {"distance_from_the_lowest_site_Å": 5.4, "film's_bonds_changed_since_then": {"broken": {"Al–O": 4, "Zr–O": 4}, "made": {"Zr–O": 4}}, "neighbours_Å": "O 1.93, O 2.04, O 2.22, O 2.24, O 2.33, O 2.34, Al 2.35", "guest's_Bader_charge_e": 1.05, "cell's_moment_μB": 2.0, "guest's_Hirshfeld_moment_μB": 1.44, "highest_filled_level": {"over_the_film's_valence_edge_eV": 1.36, "share_on_the_guest": 0.55}, "lowest_empty_level": {"over_the_film's_valence_edge_eV": 2.67, "share_on_the_guest": 0.61}, "film's_strain_energy_eV": 3.43, "atoms_within_3.6_Å_of_the_guest_xyz": "O 1.88 -0.42 0.08; O -0.60 -0.65 -1.84; O -1.83 -0.11 1.24; O 0.30 1.11 1.93; O -0.18 -2.23 0.68; O -1.74 1.41 -0.67; Al -1.21 1.71 1.06; Zr -2.79 -0.46 -0.60; Zr 0.51 0.91 -2.75; Zr 2.41 0.39 1.95; Zr -0.14 -2.66 -1.64; O 1.40 2.46 -1.66; Al 3.02 -0.76 -1.17; O -0.43 3.32 0.55; O 2.16 -0.45 -2.65; O 1.75 -1.64 2.50; Al 1.42 -2.93 1.28; O -2.22 -2.65 -0.75"}, "hops": [{"top_eV": 1.45, "neighbours_at_the_top_Å": "O 1.87, O 1.97, O 1.98, O 2.65, Zr 2.71", "next_site_eV": 0.61, "neighbours_there_Å": "O 1.88, O 1.99, O 2.04, O 2.10, Zr 2.66", "guest_moves_Å": 1.0, "film's_largest_move_Å": 1.4}, {"top_eV": 2.68, "top_is": "the highest point of a pull or a band, as no saddle converged", "neighbours_at_the_top_Å": "O 1.98, O 2.00, O 2.09, O 2.21, O 2.35", "next_site_eV": 1.23, "neighbours_there_Å": "O 1.98, O 2.02, O 2.05, O 2.15, O 2.60", "guest_moves_Å": 3.1, "film's_largest_move_Å": 2.2, "lesser_sites_passed": 3}, {"top_eV": 4.02, "neighbours_at_the_top_Å": "O 1.93, O 2.04, O 2.22, O 2.24, O 2.33, O 2.34, Al 2.35", "next_site_eV": 2.69, "neighbours_there_Å": "O 1.92, O 2.02, O 2.04, O 2.06, O 2.69, Zr 2.80", "guest_moves_Å": 3.2, "film's_largest_move_Å": 1.3, "lesser_sites_passed": 4}, {"top_eV": 3.63, "neighbours_at_the_top_Å": "O 1.97, O 2.04, O 2.07, O 2.21, O 2.39", "next_site_eV": 2.65, "neighbours_there_Å": "O 1.99, O 2.01, O 2.02, O 2.14", "guest_moves_Å": 1.5, "film's_largest_move_Å": 1.0, "lesser_sites_passed": 1}, {"top_eV": 3.72, "top_is": "the highest point of a pull or a band, as no saddle converged", "neighbours_at_the_top_Å": "O 2.01, O 2.11, O 2.14, O 2.32, O 2.34, O 2.57", "next_site_eV": 2.26, "neighbours_there_Å": "O 1.98, O 2.00, O 2.08, O 2.12, O 2.32, Zr 2.69", "guest_moves_Å": 1.8, "film's_largest_move_Å": 1.5, "lesser_sites_passed": 3}, {"top_eV": 3.76, "neighbours_at_the_top_Å": "O 1.93, O 2.00, O 2.03, O 2.21, O 2.34, Zr 2.61, Al 3.24", "next_site_eV": 3.32, "neighbours_there_Å": "O 1.93, O 1.99, O 1.99, O 2.01, Zr 2.62, Al 2.81", "guest_moves_Å": 1.8, "film's_largest_move_Å": 0.7, "lesser_sites_passed": 1}], "film's_bonds_changed_at_the_end": {"broken": {"Al–O": 5, "Zr–O": 7}, "made": {"Al–O": 2, "Zr–O": 6}}, "lasting_change_in_the_film_eV": 0.8}}}, "doubts": ["Some of these results are doubtful; see the notes after them."], "notes_on_the_results": {"doubts": ["At the lowest site in cell 1, the program questions the state or energy in DD-PBE0 (unconfirmed_nonmagnetic_state).", "In cell 1 the guest leaves the film damaged, so a lower way probably exists, which may be a collective one.", "The search in cell 1 was still finding lower chains or sites near its end."]}, "run_times": ["further relaxations at one charge, in r²SCAN at the searches' cutoff, in our DFT code, 2 runs (111 atoms): 101 to 179 s each on one H100.", "a stretch of the search for hops, in r²SCAN at the searches' cutoff, in our DFT code, 8 runs (111 atoms): 511 to 2,915 s each on one H100.", "searches for saddles and their ends with a learned potential, and not DFT, 6 runs (111 atoms): 365 to 726 s each on one shared H100.", "saddles from proposed paths, in r²SCAN at the searches' cutoff, in our DFT code, 3 runs (111 atoms): 253 to 609 s each on one H100.", "bands that could complete a lower chain, in r²SCAN at the searches' cutoff, in our DFT code, 3 runs (111 atoms): 64 to 251 s each on one H100.", "single points in r²SCAN, with the search for lower states, in our DFT code, 9 runs (110 to 111 atoms): 90 to 1,326 s each on 8 vCPUs (AMD EPYC 9755).", "single points in r²SCAN, then r²SCAN+rVV10, then PBEsol, with the search for lower states, in our DFT code, 5 runs (111 atoms): 210 to 1,763 s each on 8 vCPUs (AMD EPYC 9755).", "single points in HSE06, then DD-PBE0, with the search for lower states, in our DFT code, 5 runs (111 atoms): 31 to 108 s each on one H100.", "relaxations of the film with the guest taken out, in r²SCAN at the searches' cutoff, in our DFT code, 3 runs (110 atoms): 271 to 412 s each on 4 vCPUs (AMD EPYC 9755)."]}